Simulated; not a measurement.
{"formula": "(VO)2F4·3H2O", "space_group": "C2/c", "property": "relaxed structure and formation energy", "method": {"name": "r²SCAN+U+rVV10 (U = 1 eV on V)", "program": "dft", "known_error": "On oxides and halides with a U in our tests, it missed measured formation enthalpies by 0.03 eV per atom and volumes by 2% on average. Its competing phases and elements may have used any of our builds. Put on one zero, their energies agreed within 0.13 meV per atom in nine of ten, but about one magnetic run in fifty ended in another state."}, "notes": ["The hull is built from a list of measured and predicted phases of these elements, in the same method. Most of those were relaxed by a learned potential and then loosely by DFT, which in a few left the potential's cell as it was.", "The energies of the metals with a U, and of O₂, F₂ and Cl₂, each have a shift that is fitted to measured formation enthalpies.", "In our tests on fluorides of Cr and Co, the method favoured the metal's higher valence by about 0.2 eV per metal atom, which bears on the energy above the hull.", "The formation energy leaves out zero-point energy, which matters with so much hydrogen.", "A label such as O1 counts that element's sites, in the structure's order.", "The formation energy is relative to V's fitted energy, O₂'s fitted energy, H₂ molecules and F₂'s fitted energy.", "Our list of phases has no other structure of this formula, so none was compared.", "In our tests on six oxides and oxyhalides of Ti or V with one d electron, the gap in r²SCAN with a U was 0.1 to 0.7 eV too narrow in three, but about 0.8 too wide in the three whose measured gaps are only 0.1 to 0.2 eV.", "r²SCAN+U+rVV10 can choose the wrong magnetic order, or give one to a crystal that really has none.", "A U can give moments to a compound with one d electron that really has none, as it does the metal SrVO₃, and VO₂, whose ions really pair."], "caution": "Some of these results are doubtful; see the notes after them.", "values": {"formation_energy_eV_per_atom": -1.936, "energy_above_hull_meV_per_atom": 0, "band_gap_eV": 2.75, "gap_is_direct": false, "least_direct_gap_eV": 2.76, "density_g_per_cm3": 2.8, "volume_Å3_per_atom": 9.2, "magnetic_order": "antiferromagnetic", "kind_of_order_is_decided_in_this_method": true, "net_moment_μB_per_formula_unit": 0.0, "dimensions_of_bonding": 2, "is_polar": false, "nearest_neighbours_Å": {"O–H": 0.98, "V–O": 1.59, "H–F": 1.72, "V–F": 1.93}, "neighbours": {"V": "2 O at 1.59 and 2.00 Å and 4 F at 1.93 to 2.17 Å [VO₂F₄ octahedron, uneven bonds, angles 73 to 104°]", "O1": "2 H at 0.98 Å (103° apart)", "O2": "1 V at 1.59 Å", "O3": "2 H at 0.98 and 1.00 Å (111° apart) and 1 V at 2.00 Å", "H1": "1 O at 0.98 Å, facing 1 O at 1.79 Å (O–H···O 160°)", "H2": "1 O at 1.00 Å, facing 1 O at 1.63 Å (O–H···O 170°)", "H3": "1 O at 0.98 Å, facing 1 F at 1.72 Å (O–H···F 164°)", "F1": "1 H at 1.72 Å (bonded to another atom) and 2 V at 1.95 and 2.17 Å (V–F–V 107°)", "F2": "2 V at 1.93 and 1.97 Å (139° apart)"}, "shortest_distances_of_other_pairs_Å": {"V–V": 3.32}, "lowest_mixture_of_other_formulas": [{"formula": "(H3O)2VF6·4H2O", "space_group": "P2_1/c", "share_of_atoms": 0.529, "formation_energy_eV_per_atom": -1.573, "structure_is_by_analogy": true}, {"formula": "VOF2", "space_group": "Cc", "share_of_atoms": 0.235, "formation_energy_eV_per_atom": -2.871, "structure_is_from": "our own calculations"}, {"formula": "VO(OH)2", "space_group": "C2/c", "share_of_atoms": 0.235, "formation_energy_eV_per_atom": -1.782, "structure_is_from": "the Materials Project"}], "energy_above_that_mixture_meV_per_atom": -9}, "measured": ["Measured at 173 K: a = 14.453 Å, b = 4.888 Å, c = 9.663 Å and β = 103.24° (Black and Lightfoot, Acta Crystallographica C, 2015; COD 2020332). The relaxed volume is 5.9% smaller. In the measured cell, the relaxed fractional coordinates put every atom but H within 0.08 Å of its measured place, and every H within 0.31 Å. A measured place of H is often rough, above all where it was found with X-rays, which hardly see H and put it too near the atom that it is bonded to.", "Measured: volume 9.77 Å³/atom (173 K, diffraction)."], "structure": {"cell": {"a": 14.178, "b": 4.8, "c": 9.439, "beta": 103.13}, "sites": [["V", "8f", 0.1822, 0.1976, 0.1195], ["O", "4e", 0, 0.795, 0.25], ["O", "8f", 0.0956, 0.3474, 0.1704], ["O", "8f", 0.1031, 0.0642, 0.4743], ["H", "8f", 0.0433, 0.3326, 0.7141], ["H", "8f", 0.0633, -0.0187, 0.383], ["H", "8f", 0.1332, 0.2382, 0.4536], ["F", "8f", 0.1983, 0.4562, 0.9672], ["F", "8f", 0.2085, 0.1252, 0.7446]], "relaxed_in": "r²SCAN+U+rVV10 (U = 1 eV on V)", "before_relaxation": {"source": "a measured one from the Crystallography Open Database", "space_group": "C2/c", "cell": {"a": 14.453, "b": 4.888, "c": 9.663, "beta": 103.24}, "sites": [["V", "8f", 0.185, 0.1966, 0.1192], ["O", "4e", 0, 0.8028, 0.25], ["O", "8f", 0.0978, 0.3392, 0.1657], ["O", "8f", 0.107, 0.068, 0.4776], ["H", "8f", 0.033, 0.292, 0.73], ["H", "8f", 0.07, 0.001, 0.403], ["H", "8f", 0.127, 0.201, 0.467], ["F", "8f", 0.1976, 0.4512, 0.9665], ["F", "8f", 0.2107, 0.1169, 0.7467]]}}, "notes_on_the_results": {"notes": ["DFT reaches this structure both by itself and after a learned potential has taken the relaxation's first steps. No distortion of lower symmetry was looked for, except any that an order of spins or orbitals brings, so the crystal may be unstable against one.", "Its volume ends 6% smaller than in the measured structure from which it began. The calculation leaves out thermal and zero-point expansion.", "Through its 2 O and 4 F, V shares an edge with 1 V, and corners with 2 V (V–F–V 139°).", "The strongest bonds, judged by their lengths, form layers and separate H₂O groups, and the shortest contact between those is O–H at 1.63 Å. Between atoms other than H it is O–O at 2.62 Å.", "The relaxed crystal is itself among the listed phases, and the Materials Project or the COD lists a sample in its space group.", "Occupations of the d shells' natural orbitals, out of 1 for each spin, with U = 1 eV on V: V, majority 0.99, 0.36, 0.30 × 2, 0.19 and minority 0.31, 0.23 × 2, 0.18, 0.07.", "The electrons with a U may settle in several states, and this is the lowest that a search found in this cell.", "The band gap is indirect, from the zone-boundary point k = (1, 0, 0) to the zone-boundary point k = (0.5, 0.5, 0). The least direct gap lies at a point near k = (0.9, 0.2, 0.07). Here k is in the reciprocal axes of the conventional cell."]}, "run_times": {"relaxation_and_ground_state": ["The learned potential PET-OMat, first guess at the structure, which DFT may not use (34 atoms): 10 s on 4 vCPUs (Intel Xeon).", "r²SCAN+U+rVV10 single point, 19 runs (spin-polarised): from 8 s (34 atoms, 25 k-points, light settings) to 23 s (68 atoms, 24 k-points, light settings) on 16 vCPUs (AMD EPYC), summing to 4.3 min.", "r²SCAN+U+rVV10 single point (34 atoms, 30 k-points, light settings): 13 s on 4 vCPUs (AMD EPYC).", "r²SCAN+U+rVV10 search for the lowest filling of the orbitals, 2 runs (34 atoms, 9 k-points, spin-polarised, light settings): 60 to 61 s each on 4 vCPUs (AMD EPYC).", "r²SCAN+U+rVV10 search for the lowest filling of the orbitals (34 atoms, 9 k-points, spin-polarised, light settings): 10 s on 16 vCPUs (AMD EPYC).", "r²SCAN+U+rVV10 relaxation, 5 runs (34 atoms, spin-polarised): from 23 s (25 k-points, 9 steps) to 77 s (120 k-points, 5 steps) on 16 vCPUs (AMD EPYC), summing to 3.7 min.", "r²SCAN+U+rVV10 single point with band energies, 2 runs (34 atoms, 120 k-points, spin-polarised): 37 s (bands at 84 k-points) and 52 s (bands at 146 k-points) on 16 vCPUs (AMD EPYC).", "Together these used 2.7 vCPU-hours."]}}